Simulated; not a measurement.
{"formula": "C12H19NO2", "space_group": "Cc", "property": "electric field gradients and quadrupole couplings", "method": {"name": "r²SCAN+rVV10", "program": "dft", "known_error": "In our tests on 74 crystals, 83 quadrupole couplings of various elements lay typically 10% from the measured ones, and within 25% four times in five, though small ones can be far off."}, "notes": ["The gradients are for atoms at rest. Vzz is the tensor's principal value of largest size. A coupling is the size of eQVzz/h, for the isotope's tabulated quadrupole moment Q (Stone, IAEA, INDC(NDS)-0833, 2021). A site's number counts its element's sites in the structure's order.", "Our tests had no ²H, and no ¹⁴N in a molecule. Where water or a CH₃, NH₃ or NH₄ group turns, a measured coupling is an average, and can be far smaller.", "The remaining notes are on the crystal's structure and ground state.", "In a crystal of molecules, the gap in r²SCAN+rVV10 was typically 35 to 45% narrower than by G₀W₀ in our tests."], "caution": "Some of these results are doubtful; see the notes after them.", "structure": {"cell": {"a": 14.97, "b": 7.733, "c": 10.786, "beta": 127.61}, "sites": [["C", "4a", 0, 0.0255, 0], ["C", "4a", 0.0202, 0.2972, 0.8243], ["C", "4a", 0.1054, 0.1496, 0.9053], ["C", "4a", 0.1146, 0.0781, 0.0444], ["C", "4a", 0.2545, 0.4728, 0.7904], ["C", "4a", 0.271, 0.2815, 0.4497], ["C", "4a", 0.3362, 0.321, 0.8601], ["C", "4a", 0.3498, 0.1314, 0.5373], ["C", "4a", 0.4064, 0.2492, 0.2857], ["C", "4a", 0.4191, 0.3189, 0.4291], ["C", "4a", 0.4482, 0.3654, 0.8938], ["C", "4a", 0.4554, 0.1753, 0.5519], ["H", "4a", 0.0213, 0.2769, 0.1695], ["H", "4a", 0.0109, 0.011, 0.6067], ["H", "4a", 0.0081, 0.3337, 0.7169], ["H", "4a", 0.0544, 0.4118, 0.8994], ["H", "4a", 0.081, 0.2749, 0.4608], ["H", "4a", 0.082, 0.0442, 0.8228], ["H", "4a", 0.1514, 0.1765, 0.1365], ["H", "4a", 0.1716, 0.033, 0.5948], ["H", "4a", 0.1879, 0.1952, 0.9439], ["H", "4a", 0.1804, 0.4475, 0.7845], ["H", "4a", 0.2253, 0.5018, 0.171], ["H", "4a", 0.3072, 0.0145, 0.4682], ["H", "4a", 0.2976, 0.2105, 0.7806], ["H", "4a", 0.3662, 0.1135, 0.6499], ["H", "4a", 0.3543, 0.2822, 0.9711], ["H", "4a", 0.3515, 0.1354, 0.2419], ["H", "4a", 0.3635, 0.3458, 0.1918], ["H", "4a", 0.4339, 0.3906, 0.7824], ["H", "4a", 0.4889, 0.0627, 0.532], ["O", "4a", 0.019, 0.2813, 0.4677], ["O", "4a", 0.1837, 0.3139, 0.4341], ["N", "4a", 0.3097, 0.3747, 0.3864]], "relaxed_in": "r²SCAN+rVV10", "starting_structure": "a measured one from the Crystallography Open Database"}, "values": {"sites": {"C1": {"Vzz_1e21_V_per_m2": -0.32, "asymmetry": 0.96}, "C2": {"Vzz_1e21_V_per_m2": 0.7, "asymmetry": 1.0}, "C3": {"Vzz_1e21_V_per_m2": -0.32, "asymmetry": 0.54}, "C4": {"Vzz_1e21_V_per_m2": -0.43, "asymmetry": 0.82}, "C5": {"Vzz_1e21_V_per_m2": 3.03, "asymmetry": 0.35}, "C6": {"Vzz_1e21_V_per_m2": 3.51, "asymmetry": 0.52}, "C7": {"Vzz_1e21_V_per_m2": -0.44, "asymmetry": 0.73}, "C8": {"Vzz_1e21_V_per_m2": 0.59, "asymmetry": 0.64}, "C9": {"Vzz_1e21_V_per_m2": 0.37, "asymmetry": 0.83}, "C10": {"Vzz_1e21_V_per_m2": 2.84, "asymmetry": 0.04}, "C11": {"Vzz_1e21_V_per_m2": 3.18, "asymmetry": 0.05}, "C12": {"Vzz_1e21_V_per_m2": 1.21, "asymmetry": 0.96}, "H1": {"Vzz_1e21_V_per_m2": 2.69, "asymmetry": 0.04, "isotope": "2H", "quadrupole_coupling_size_MHz": 0.186, "highest_NQR_line_MHz": 0.141}, "H2": {"Vzz_1e21_V_per_m2": 2.69, "asymmetry": 0.01, "isotope": "2H", "quadrupole_coupling_size_MHz": 0.186, "highest_NQR_line_MHz": 0.14}, "H3": {"Vzz_1e21_V_per_m2": 2.71, "asymmetry": 0.03, "isotope": "2H", "quadrupole_coupling_size_MHz": 0.187, "highest_NQR_line_MHz": 0.142}, "H4": {"Vzz_1e21_V_per_m2": 2.71, "asymmetry": 0.03, "isotope": "2H", "quadrupole_coupling_size_MHz": 0.187, "highest_NQR_line_MHz": 0.141}, "H5": {"Vzz_1e21_V_per_m2": 3.52, "asymmetry": 0.16, "isotope": "2H", "quadrupole_coupling_size_MHz": 0.244, "highest_NQR_line_MHz": 0.192}, "H6": {"Vzz_1e21_V_per_m2": 2.76, "asymmetry": 0.02, "isotope": "2H", "quadrupole_coupling_size_MHz": 0.191, "highest_NQR_line_MHz": 0.144}, "H7": {"Vzz_1e21_V_per_m2": 2.72, "asymmetry": 0.02, "isotope": "2H", "quadrupole_coupling_size_MHz": 0.188, "highest_NQR_line_MHz": 0.142}, "H8": {"Vzz_1e21_V_per_m2": 2.76, "asymmetry": 0.01, "isotope": "2H", "quadrupole_coupling_size_MHz": 0.191, "highest_NQR_line_MHz": 0.144}, "H9": {"Vzz_1e21_V_per_m2": 2.78, "asymmetry": 0.02, "isotope": "2H", "quadrupole_coupling_size_MHz": 0.192, "highest_NQR_line_MHz": 0.145}, "H10": {"Vzz_1e21_V_per_m2": 2.71, "asymmetry": 0.04, "isotope": "2H", "quadrupole_coupling_size_MHz": 0.187, "highest_NQR_line_MHz": 0.142}, "H11": {"Vzz_1e21_V_per_m2": 2.64, "asymmetry": 0.05, "isotope": "2H", "quadrupole_coupling_size_MHz": 0.182, "highest_NQR_line_MHz": 0.139}, "H12": {"Vzz_1e21_V_per_m2": 2.75, "asymmetry": 0.01, "isotope": "2H", "quadrupole_coupling_size_MHz": 0.19, "highest_NQR_line_MHz": 0.143}, "H13": {"Vzz_1e21_V_per_m2": 2.78, "asymmetry": 0.01, "isotope": "2H", "quadrupole_coupling_size_MHz": 0.192, "highest_NQR_line_MHz": 0.145}, "H14": {"Vzz_1e21_V_per_m2": 2.78, "asymmetry": 0.01, "isotope": "2H", "quadrupole_coupling_size_MHz": 0.192, "highest_NQR_line_MHz": 0.144}, "H15": {"Vzz_1e21_V_per_m2": 2.72, "asymmetry": 0.01, "isotope": "2H", "quadrupole_coupling_size_MHz": 0.188, "highest_NQR_line_MHz": 0.141}, "H16": {"Vzz_1e21_V_per_m2": 2.75, "asymmetry": 0.02, "isotope": "2H", "quadrupole_coupling_size_MHz": 0.19, "highest_NQR_line_MHz": 0.144}, "H17": {"Vzz_1e21_V_per_m2": 2.71, "asymmetry": 0.03, "isotope": "2H", "quadrupole_coupling_size_MHz": 0.187, "highest_NQR_line_MHz": 0.142}, "H18": {"Vzz_1e21_V_per_m2": 2.59, "asymmetry": 0.05, "isotope": "2H", "quadrupole_coupling_size_MHz": 0.179, "highest_NQR_line_MHz": 0.137}, "H19": {"Vzz_1e21_V_per_m2": 2.67, "asymmetry": 0.02, "isotope": "2H", "quadrupole_coupling_size_MHz": 0.185, "highest_NQR_line_MHz": 0.14}, "O1": {"Vzz_1e21_V_per_m2": -16.1, "asymmetry": 0.97, "isotope": "17O", "quadrupole_coupling_size_MHz": 9.99, "highest_NQR_line_MHz": 2.66}, "O2": {"Vzz_1e21_V_per_m2": -13.7, "asymmetry": 0.51, "isotope": "17O", "quadrupole_coupling_size_MHz": 8.45, "highest_NQR_line_MHz": 2.42}, "N": {"Vzz_1e21_V_per_m2": -7.45, "asymmetry": 0.08, "Vzz_axis": "at 90° to its shortest bond (to C)", "isotope": "14N", "quadrupole_coupling_size_MHz": 3.68, "highest_NQR_line_MHz": 2.84}}}, "ground_state": {"method": "r²SCAN+rVV10", "program": "dft", "energy_above_hull_meV_per_atom": 91, "magnetic_order": "none"}, "notes_on_the_results": {"notes": ["Among the atoms of N, Vzz lies along 2 different directions.", "By Löwdin's projections, N's p orbital along the axis of Vzz holds 1.56 electrons, and the two across it 1.18 each on average. These counts move charge from anions to cations, so they compare only between sites with like neighbours, and to about 0.03 electron. In our tests such counts followed large changes of a gradient, but not always those of about 10%.", "Where the asymmetry is near 1, Vzz's sign and axis say little."]}, "run_times": {"this_property": ["r²SCAN+rVV10 single point with electric field gradients (68 atoms, 96 k-points): 31 s on 16 vCPUs (AMD EPYC).", "r²SCAN+rVV10 single point (68 atoms, 96 k-points): 39 s on 16 vCPUs (AMD EPYC).", "Together these used 19 vCPU-minutes."]}}